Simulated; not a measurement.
{"material": "amorphous SiO₂/largely crystalline HfO₂ with an oxide layer of 75% Sn and 25% Nb", "family": "dipole layers between amorphous silica and largely crystalline hafnia", "design": {"dopant": "Sn", "codopant": "Nb", "share": 25}, "added_cations_1e14_per_cm2": {"Nb": 1.81, "Sn": 5.44}, "method": "Learned potentials made this structure. NEP89 quenched the two films, and PET-MAD relaxed them, and then, with every mass set to 25 u, melted the middle of the stack at 5000 K, held it at 3200 K for 4.5 ps, cooled it to 1400 K in 9 ps and then to 100 K, and relaxed it. r²SCAN at 500 eV (PAW, Γ point, dipole correction) then relaxed it for up to 12 steps, towards 0.12 eV/Å. Atoms tagged 0 stayed where the potentials put them, and those tagged 2 moved as one body. The undoped stacks' and crystalline oxides' values were calculated beforehand in the DFT code, with the same PAW files. A threshold shift is the vacuum step of a blank, which is the same stack with a layer of HfO₂, less this stack's.", "check_against_measurements": "This method missed its check: for six elements, differences between mean shifts were 0.32 V off, where 0.25 was allowed and predicting no change gives 0.44. That supports a large change's direction, and not its size. The other quantities are unchecked. No measured shift was compared for Nb. No measured shift was compared for Sn.", "limits": "There is no silicon channel, gate metal or fixed charge, and the layer was put at the interface by hand. The potentials have no explicit long-range electrostatics. PET-MAD's energies favour large dipoles more than r²SCAN's do, so it probably exaggerates differences between layers. The slab's free faces can set its gap. The melt's height is fixed by an assumed volume for each oxide, which the added thickness mostly repeats.", "note": "This is one small glass. Its step scatters from glass to glass by 0.6 to 1.2 V, depending on the layer, so only the mean of many is a prediction. A state's shares are as the DFT code divides it among the atoms, and another division would give other shares.", "zero_of_the_shifts": "The blank only adds HfO₂ to HfO₂, which should shift nothing, yet its vacuum step lies 0.26 ± 0.05 V from that of the stack with no layer, for an unknown cause. So the zero of these shifts is unsure by about that much, and those from the blank were mostly more negative than the measured ones. This layer's mean shift is negative from the blank and positive from the stack with no layer, so the calculation doesn't show which way it moves a threshold.", "threshold_shift_of_all_cells_V": {"mean": -0.129, "standard_error": 0.076, "cells": 112, "mean_from_the_stack_with_no_layer": 0.129}, "r2SCAN": {"vacuum_step_hafnia_less_silica_eV": -0.889, "slab_gap_eV": 1.718, "highest_filled_state_shares": {"O": 0.95, "Si": 0.0, "Hf": 0.05, "Nb": 0.0, "Sn": 0.0}, "lowest_empty_state_shares": {"O": 0.49, "Si": 0.0, "Hf": 0.03, "Nb": 0.08, "Sn": 0.4}, "threshold_shift_V": -0.67, "largest_force_left_eV_per_angstrom": 0.794, "dopants": {"Nb": {"effective_coordination_number": 4.29, "oxygen_bond_angstrom": 1.893, "share_of_its_oxygens_on_Si": 0.33, "share_of_its_oxygens_on_Hf": 0.44}, "Sn": {"effective_coordination_number": 5.04, "oxygen_bond_angstrom": 2.042, "share_of_its_oxygens_on_Si": 0.3, "share_of_its_oxygens_on_Hf": 0.63}}, "Si_O_Si_bridges": 42, "oxygens_on_one_Si": 12, "O_O_bonds": 0}, "structure_from_the_learned_potentials": {"cell_angstrom": [10.5, 10.5, 30.0], "elements": "O O Si O O O O Si Si O O Si O O O Si O O Si Si Si O O Si O O O Si O O Si Si O O O O O Si Si O O O Si Si O O Si O O Si O O O O O O O O O Si O Si Si O O O O Si Si O O Si O Hf O Hf O Hf Hf O O Hf Hf O O O O Hf O O O O O O O Hf O Hf O Hf O Hf O O Hf O O Hf O O O Hf O Hf O O O O O Hf O O O Hf O O O O Hf Hf O Hf Hf Hf O O O Hf O O O O O Hf Nb O O Sn Sn Nb O O Sn O O O O Sn O O Sn O O Sn O O O O O", "tags": "0111010001010011100100100000110011000100101011101110101000011010111101111122111211212222112221121111121221112222222211111211121212211212222112221111111111111111111111111", "positions_angstrom": [[2.293, 9.936, 7.432], [8.146, 1.952, 11.915], [5.986, 9.628, 13.419], [2.445, 5.76, 10.951], [10.026, 10.475, 7.637], [9.172, 6.612, 12.353], [7.614, 9.796, 6.328], [3.198, 8.731, 6.838], [0.568, 2.601, 8.905], [3.796, 1.567, 12.816], [9.346, 1.275, 5.54], [3.788, 0.308, 11.805], [1.461, 1.271, 8.913], [9.196, 4.045, 5.672], [5.007, 5.773, 10.74], [6.33, 6.329, 10.031], [7.251, 8.923, 12.651], [6.15, 9.936, 8.484], [1.002, 10.329, 8.332], [7.895, 5.61, 12.396], [3.392, 6.002, 7.714], [3.493, 7.612, 7.991], [6.964, 0.002, 10.685], [0.441, 7.893, 6.038], [5.853, 1.203, 6.522], [0.282, 7.858, 7.679], [1.754, 5.787, 7.781], [6.083, 5.442, 6.98], [8.844, 8.511, 10.543], [4.395, 0.595, 10.322], [0.398, 6.431, 8.49], [9.341, 2.633, 6.461], [7.515, 5.503, 10.8], [3.636, 3.588, 11.304], [2.081, 8.043, 5.766], [0.166, 2.857, 7.363], [4.703, 9.292, 6.356], [3.704, 4.945, 10.346], [6.062, 10.117, 6.868], [10.09, 9.16, 5.456], [3.153, 3.933, 13.876], [6.029, 2.026, 8.983], [3.127, 4.849, 15.281], [9.2, 10.286, 6.232], [0.94, 9.412, 9.66], [1.247, 3.831, 9.683], [0.875, 9.779, 11.237], [9.614, 5.577, 7.894], [10.172, 0.292, 11.554], [4.122, 3.142, 12.843], [9.73, 2.251, 9.808], [6.267, 6.156, 8.423], [4.134, 6.096, 14.936], [4.55, 5.86, 6.513], [2.279, 10.322, 11.744], [10.116, 6.56, 5.526], [7.469, 5.895, 6.206], [5.995, 3.833, 6.983], [8.076, 2.392, 7.441], [5.861, 0.547, 9.639], [4.719, 9.659, 12.419], [9.087, 5.544, 6.317], [9.631, 1.813, 11.374], [3.85, 4.76, 8.684], [0.548, 8.366, 11.963], [0.636, 5.011, 13.373], [6.382, 7.904, 10.357], [9.907, 7.497, 11.233], [6.465, 2.39, 7.466], [8.313, 4.301, 13.224], [0.087, 6.55, 10.072], [7.377, 8.978, 11.038], [3.623, 3.931, 16.517], [8.299, 0.638, 20.382], [4.8, 0.639, 22.534], [8.292, 1.901, 24.113], [1.549, 9.94, 18.831], [0.969, 6.048, 20.369], [0.527, 5.946, 17.237], [6.538, 3.052, 24.542], [6.339, 5.234, 16.045], [6.299, 8.865, 18.86], [10.038, 4.486, 23.011], [10.065, 4.621, 20.97], [4.799, 5.889, 22.529], [10.045, 0.61, 24.487], [1.288, 0.644, 22.53], [4.794, 7.148, 24.11], [1.5, 4.86, 18.702], [5.022, 7.84, 20.053], [10.047, 8.302, 24.54], [8.295, 8.617, 22.727], [4.796, 8.616, 22.722], [2.815, 6.937, 20.354], [1.486, 7.499, 18.19], [4.792, 1.901, 24.113], [6.555, 4.828, 20.869], [4.79, 5.913, 20.422], [6.451, 0.546, 13.984], [3.16, 8.552, 19.149], [2.914, 9.829, 20.927], [1.289, 1.902, 24.112], [8.35, 9.639, 18.967], [1.289, 3.368, 22.72], [1.291, 7.152, 24.107], [9.532, 5.142, 15.95], [9.188, 2.276, 19.734], [3.001, 3.553, 19.124], [6.548, 0.611, 24.485], [4.792, 3.363, 22.718], [3.041, 5.859, 24.472], [10.044, 9.738, 23.014], [8.287, 5.894, 22.53], [3.04, 4.482, 23.008], [8.289, 3.367, 22.722], [1.283, 5.892, 22.527], [3.156, 2.011, 20.603], [4.43, 8.617, 17.607], [10.324, 7.612, 20.274], [10.27, 8.806, 18.707], [3.132, 4.561, 20.886], [3.042, 8.299, 24.538], [5.492, 8.63, 14.594], [1.538, 0.702, 20.399], [5.758, 2.06, 16.113], [6.542, 5.859, 24.486], [6.76, 2.1, 20.376], [6.542, 8.301, 24.544], [4.79, 0.562, 17.084], [6.547, 9.734, 23.016], [8.3, 0.644, 22.532], [7.994, 5.974, 17.231], [8.322, 4.054, 19.901], [6.54, 4.486, 23.013], [6.524, 10.01, 20.829], [10.039, 3.053, 24.54], [3.042, 0.61, 24.48], [8.293, 7.149, 24.114], [3.041, 3.05, 24.538], [7.429, 7.44, 15.783], [10.178, 10.314, 20.799], [1.294, 8.618, 22.716], [10.038, 5.86, 24.482], [3.045, 9.734, 23.013], [5.914, 6.76, 14.844], [10.298, 10.47, 17.017], [8.73, 2.327, 14.893], [5.021, 1.193, 20.516], [5.542, 3.716, 17.219], [1.16, 1.231, 16.936], [0.199, 2.721, 12.24], [5.672, 3.41, 13.12], [8.217, 9.582, 15.913], [6.612, 6.256, 13.188], [4.57, 2.268, 18.403], [1.494, 2.061, 18.64], [9.598, 7.552, 17.248], [7.254, 2.356, 13.632], [7.023, 7.079, 18.532], [9.435, 5.344, 18.619], [10.017, 3.816, 14.536], [6.554, 10.032, 17.097], [0.745, 2.583, 15.745], [1.197, 4.359, 11.634], [7.303, 4.132, 18.116], [1.716, 5.455, 15.733], [4.57, 4.864, 18.729], [2.838, 0.585, 16.424], [4.648, 10.402, 19.064]]}, "structure_after_r2SCAN": {"cell_angstrom": [10.5, 10.5, 30.0], "elements": "O O Si O O O O Si Si O O Si O O O Si O O Si Si Si O O Si O O O Si O O Si Si O O O O O Si Si O O O Si Si O O Si O O Si O O O O O O O O O Si O Si Si O O O O Si Si O O Si O Hf O Hf O Hf Hf O O Hf Hf O O O O Hf O O O O O O O Hf O Hf O Hf O Hf O O Hf O O Hf O O O Hf O Hf O O O O O Hf O O O Hf O O O O Hf Hf O Hf Hf Hf O O O Hf O O O O O Hf Nb O O Sn Sn Nb O O Sn O O O O Sn O O Sn O O Sn O O O O O", "tags": "0111010001010011100100100000110011000100101011101110101000011010111101111122111211212222112221121111121221112222222211111211121212211212222112221111111111111111111111111", "positions_angstrom": [[2.293, 9.936, 7.432], [8.344, 1.81, 12.081], [6.204, 9.777, 13.494], [2.617, 5.804, 10.887], [10.026, 10.475, 7.637], [9.434, 6.54, 12.334], [7.614, 9.796, 6.328], [3.198, 8.731, 6.838], [0.568, 2.601, 8.905], [3.922, 1.62, 12.794], [9.346, 1.275, 5.54], [3.943, 0.318, 11.847], [1.461, 1.271, 8.913], [9.196, 4.045, 5.672], [5.183, 5.745, 10.755], [6.48, 6.328, 10.025], [7.453, 9.111, 12.686], [6.15, 9.936, 8.484], [1.002, 10.329, 8.332], [8.129, 5.583, 12.328], [3.392, 6.002, 7.714], [3.493, 7.612, 7.991], [7.115, 0.026, 10.62], [0.441, 7.893, 6.038], [5.853, 1.203, 6.522], [0.282, 7.858, 7.679], [1.754, 5.787, 7.781], [6.083, 5.442, 6.98], [8.999, 8.532, 10.605], [4.507, 0.56, 10.358], [0.398, 6.431, 8.49], [9.341, 2.633, 6.461], [7.703, 5.489, 10.745], [3.798, 3.58, 11.208], [2.081, 8.043, 5.766], [0.166, 2.857, 7.363], [4.703, 9.292, 6.356], [3.863, 4.968, 10.318], [6.062, 10.117, 6.868], [10.09, 9.16, 5.456], [3.717, 4.02, 13.813], [6.029, 2.026, 8.983], [3.829, 4.925, 15.145], [9.2, 10.286, 6.232], [1.026, 9.41, 9.667], [1.26, 3.862, 9.61], [1.059, 9.771, 11.243], [9.614, 5.577, 7.894], [10.424, 0.33, 11.61], [4.454, 3.143, 12.674], [9.774, 2.25, 9.871], [6.267, 6.156, 8.423], [4.878, 6.147, 14.854], [4.55, 5.86, 6.513], [2.474, 10.236, 11.786], [10.116, 6.56, 5.526], [7.469, 5.895, 6.206], [5.995, 3.833, 6.983], [8.076, 2.392, 7.441], [5.945, 0.547, 9.636], [4.933, 9.753, 12.523], [9.087, 5.544, 6.317], [9.784, 1.803, 11.44], [3.85, 4.76, 8.684], [0.721, 8.364, 11.978], [1.068, 5.041, 13.308], [6.556, 7.896, 10.422], [10.081, 7.513, 11.244], [6.465, 2.39, 7.466], [8.547, 4.34, 13.262], [0.198, 6.537, 10.08], [7.527, 9.026, 11.055], [4.359, 4.065, 16.418], [9.23, 0.891, 20.033], [5.757, 0.882, 22.166], [9.249, 2.144, 23.745], [2.409, 10.199, 18.416], [1.972, 6.203, 20.073], [1.332, 6.138, 16.979], [7.495, 3.295, 24.174], [7.139, 5.616, 15.923], [7.108, 9.088, 18.596], [10.995, 4.73, 22.643], [11.05, 4.778, 20.604], [5.756, 6.132, 22.161], [11.002, 0.854, 24.12], [2.245, 0.888, 22.162], [5.751, 7.392, 23.742], [2.378, 5.049, 18.351], [5.905, 8.133, 19.819], [11.004, 8.545, 24.172], [9.252, 8.86, 22.359], [5.754, 8.859, 22.354], [3.758, 7.185, 19.979], [2.29, 7.708, 17.943], [5.75, 2.144, 23.745], [7.48, 5.063, 20.502], [5.713, 6.173, 20.105], [6.539, 0.66, 14.226], [4.072, 8.783, 18.802], [3.833, 10.091, 20.516], [2.246, 2.145, 23.744], [9.299, 9.828, 18.497], [2.246, 3.612, 22.353], [2.248, 7.395, 23.739], [10.278, 5.276, 15.774], [10.127, 2.485, 19.388], [3.894, 3.78, 18.693], [7.505, 0.854, 24.117], [5.748, 3.606, 22.35], [3.998, 6.102, 24.105], [11.002, 9.982, 22.646], [9.244, 6.138, 22.162], [3.997, 4.725, 22.64], [9.246, 3.611, 22.355], [2.24, 6.135, 22.159], [4.093, 2.252, 20.178], [5.419, 8.667, 17.335], [11.268, 7.755, 20.147], [11.25, 8.961, 18.672], [4.024, 4.812, 20.489], [3.999, 8.542, 24.171], [5.791, 8.782, 14.7], [2.48, 0.962, 20.04], [6.592, 2.575, 15.688], [7.499, 6.102, 24.118], [7.694, 2.328, 20.05], [7.499, 8.544, 24.176], [5.761, 0.866, 16.55], [7.504, 9.978, 22.648], [9.257, 0.887, 22.164], [8.848, 6.23, 16.987], [9.255, 4.289, 19.633], [7.497, 4.729, 22.645], [7.463, 10.262, 20.405], [10.996, 3.296, 24.172], [3.999, 0.853, 24.113], [9.25, 7.392, 23.746], [3.998, 3.294, 24.17], [8.312, 7.862, 15.514], [11.11, 10.467, 20.362], [2.251, 8.862, 22.348], [10.995, 6.104, 24.115], [4.002, 9.978, 22.646], [6.506, 7.051, 14.773], [11.017, 10.509, 16.468], [9.342, 2.282, 14.771], [5.944, 1.426, 20.1], [6.442, 4.049, 17.016], [2.006, 1.285, 16.618], [0.335, 2.812, 12.228], [6.039, 3.279, 12.765], [9.285, 9.506, 16.318], [6.948, 6.42, 13.088], [5.611, 2.474, 18.035], [2.383, 2.246, 18.243], [10.413, 7.858, 16.999], [7.577, 2.473, 13.771], [7.925, 7.339, 18.317], [10.299, 5.655, 18.384], [10.486, 3.813, 14.395], [7.532, 10.357, 16.763], [1.461, 2.645, 15.563], [1.328, 4.439, 11.498], [8.244, 4.362, 17.825], [2.47, 5.654, 15.505], [5.465, 5.144, 18.406], [3.749, 0.816, 16.106], [5.522, 10.643, 18.601]]}, "run_times": ["melt and quench of 2 cells with the learned potential PET-MAD, 64 runs (169 atoms): 3,264 to 5,570 s each on 4 vCPUs (AMD EPYC, Intel Xeon).", "r²SCAN relaxation, 126 runs (169 atoms): 157 to 1,310 s each on 16 vCPUs (AMD EPYC, Intel Xeon).", "HSE06 single point, 3 runs (169 atoms): 434 to 859 s each on 16 vCPUs (AMD EPYC, Intel Xeon)."]}